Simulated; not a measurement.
{"material": "amorphous B₂Hf₂O₇ on 4H-SiC", "family": "amorphous insulators on GaN and silicon carbide", "design": {"channel": "4H-SiC", "host": "Hf", "guest": "B", "share": 0.5, "nitrogen": 0}, "what": "band alignment of amorphous B₂Hf₂O₇ on 4H-SiC(0001)", "method": "The line-up is the mean of 10 stacks in r²SCAN, and the insulator's edges are the median of 6 vibrating cells in dielectric-dependent PBE0. All were quenched with the learned potential PET-MAD. The channel's edges are HSE06's, with spin–orbit coupling. The code is our DFT code, but for the channel's lattice and spin–orbit shift and the permittivity, which are VASP's. The interfaces are abrupt, with no interlayer. A stack has a gap if r²SCAN gives it over 0.3 eV at its one k-point. The others are averaged in, and the barriers are unsound if they are the majority. The optical permittivity is from r²SCAN in VASP.", "check_against_measurements": {"summary": "Barriers for holes were compared with 18 photoemission values from three groups, mostly of simple oxides on GaN. A change of insulator within one group's values was 0.63 eV off, against 1.03 eV for predicting no change, but among the metal oxides alone it was hardly better than predicting no change. Barriers for electrons failed the same check (1.6 eV off, no better than no change), and oxynitrides, the interface's own dipole and the other properties are unchecked.", "properties": {"barrier for holes": {"bar": "missed, with an error in a change of 0.63 eV, where 0.5 was allowed and predicting no change gives 1.03", "least_change_taken_as_resolved": "0.65 eV"}}, "failed": {"barrier for electrons": "an error in a change of 1.63 eV, against a bar of 0.50 and 1.60 for predicting no change"}}, "known_limit": "Against 12 measured cases on GaN and SiC, ten of this method's conduction edges were within about 0.8 eV, as often high as low. MgO's was about 3 eV too low, and that of an oxide of Al and Ti 1.5 eV too high. So a change in the barrier for electrons between insulators was no better than predicting none.", "caveats": ["By our own rule, a cell is partly crystallised if its cations' strongest Bragg peak is over half a perfect crystal's. Glassy ones have 0.15 to 0.4 of it, and some lie between.", "The hybrid's gaps of these glasses can miss those of real films by about 2 eV either way. Silica's is 9.9 eV against a measured 8.9 (Afanas'ev and Stesmans, 2000), and MgO's barriers on GaN are 2.3 eV for holes and 0.1 for electrons, against a measured 1.2 and 2.8 (Supardan and colleagues, 2019)."], "against_photoemission": "This very pair wasn't compared. In the check's Al₂Hf₂O₇ on 4H-SiC, the insulator's conduction edge over the channel's valence edge is 0.24 eV below one group's measured value, and the barrier for holes is 1.01 eV above one group's measured value. In the check's HfO₂ on 4H-SiC, the insulator's conduction edge over the channel's valence edge is 0.23 eV above one group's measured value, and the barrier for holes is 0.57 eV above one group's measured value. This design may miss by another amount.", "percent_of_stacks_with_a_gap": 100.0, "channel_gap_ev": 3.137, "values": {"electron_barrier_ev": 1.735, "hole_barrier_ev": 2.45, "insulator_gap_ev": 7.322, "density_g_cm3": 5.603, "optical_permittivity": 3.046}, "standard_errors_of_sampling": {"electron_barrier_ev": 0.165, "hole_barrier_ev": 0.139, "insulator_gap_ev": 0.133, "density_g_cm3": 0.103, "optical_permittivity": 0.043}, "partly_crystallised_but_counted_with_the_rest": {"stacks": "0 of 10", "cells_of_the_glass": "0 of 6"}, "definitions": "The barrier for holes is the channel's valence edge less the insulator's, and that for electrons is the insulator's conduction edge less the channel's. By our own rule, the glass's valence edge passes over one filled level for every 20 anions, which in oxides usually puts it 0.2 to 0.7 eV under the highest, and with nitrogen can put it further. Its conduction edge passes over up to as many empty levels that are spread over fewer than ten atoms.", "run_times": ["r²SCAN and HSE06 on the channel's crystal in our DFT code (8 atoms): 8 s on 16 vCPUs (Intel Xeon).", "melt, quench and vibrations of the glass with PET-MAD, 6 runs (110 atoms): 899 to 1,088 s each on 4 vCPUs (Intel Xeon).", "r²SCAN relaxation of the glass in our DFT code, 6 runs (110 atoms): 247 to 1,365 s each on 16 vCPUs (AMD EPYC, Intel Xeon).", "levels of the glass in our DFT code, once with HSE06 and twice with dielectric-dependent PBE0, 6 runs (110 atoms): 320 to 625 s each on 16 vCPUs (AMD EPYC, Intel Xeon).", "melt and quench of the insulator on the channel with PET-MAD, 10 runs (279 atoms): 681 to 1,818 s each on 16 vCPUs (AMD EPYC, Intel Xeon).", "r²SCAN relaxation of the stack in our DFT code, 10 runs (375 atoms): 219 to 516 s each on 16 vCPUs (AMD EPYC)."]}